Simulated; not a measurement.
{"material": "amorphous SiO₂/largely crystalline HfO₂ with an oxide layer of 75% Tc and 25% Nb", "family": "dipole layers between amorphous silica and largely crystalline hafnia", "design": {"dopant": "Nb", "codopant": "Tc", "share": 75}, "added_cations_1e14_per_cm2": {"Nb": 1.81, "Tc": 5.44}, "method": "Learned potentials made this structure. NEP89 quenched the two films, and PET-MAD relaxed them, and then, with every mass set to 25 u, melted the middle of the stack at 5000 K, held it at 3200 K for 4.5 ps, cooled it to 1400 K in 9 ps and then to 100 K, and relaxed it. r²SCAN at 500 eV (PAW, Γ point, dipole correction) then relaxed it for up to 12 steps, towards 0.12 eV/Å. Atoms tagged 0 stayed where the potentials put them, and those tagged 2 moved as one body. The undoped stacks' and crystalline oxides' values were calculated beforehand in the DFT code, with the same PAW files. A threshold shift is the vacuum step of a blank, which is the same stack with a layer of HfO₂, less this stack's. In trials with Tc alone, no chain of bonds joined the silica to the hafnia in 8 of 11 cells. The shift of such a cell is that of two separate faces with the oxide between them, and not of a bonded gate stack.", "check_against_measurements": "This method missed its check: for six elements, differences between mean shifts were 0.32 V off, where 0.25 was allowed and predicting no change gives 0.44. That supports a large change's direction, and not its size. The other quantities are unchecked. No measured shift was compared for Nb. No measured shift was compared for Tc.", "limits": "There is no silicon channel, gate metal or fixed charge, and the layer was put at the interface by hand. The potentials have no explicit long-range electrostatics. PET-MAD's energies favour large dipoles more than r²SCAN's do, so it probably exaggerates differences between layers. The slab's free faces can set its gap. The melt's height is fixed by an assumed volume for each oxide, which the added thickness mostly repeats.", "note": "This is one small glass. Its step scatters from glass to glass by 0.6 to 1.2 V, depending on the layer, so only the mean of many is a prediction. A state's shares are as the DFT code divides it among the atoms, and another division would give other shares.", "zero_of_the_shifts": "The blank only adds HfO₂ to HfO₂, which should shift nothing, yet its vacuum step lies 0.26 ± 0.05 V from that of the stack with no layer, for an unknown cause. So the zero of these shifts is unsure by about that much, and those from the blank were mostly more negative than the measured ones.", "left_out_of_the_mean_because": "the gap was under 0.2 eV", "r2SCAN": {"vacuum_step_hafnia_less_silica_eV": -1.035, "slab_gap_eV": 0.002, "highest_filled_state_shares": {"O": 0.98, "Si": 0.0, "Hf": 0.0, "Tc": 0.02, "Nb": 0.0}, "lowest_empty_state_shares": {"O": 0.96, "Si": 0.0, "Hf": 0.0, "Tc": 0.04, "Nb": 0.0}, "threshold_shift_V": -0.806, "largest_force_left_eV_per_angstrom": 0.095, "dopants": {"Nb": {"effective_coordination_number": 4.5, "oxygen_bond_angstrom": 1.9, "share_of_its_oxygens_on_Si": 0.11, "share_of_its_oxygens_on_Hf": 0.67}, "Tc": {"effective_coordination_number": 3.85, "oxygen_bond_angstrom": 1.752, "share_of_its_oxygens_on_Si": 0.25, "share_of_its_oxygens_on_Hf": 0.21}}, "Si_O_Si_bridges": 43, "oxygens_on_one_Si": 11, "O_O_bonds": 1}, "structure_from_the_learned_potentials": {"cell_angstrom": [10.5, 10.5, 32.0], "elements": "O Si O Si O O Si Si O Si O Si O O O O Si O O O O Si Si O O O Si O O O O O Si O O O O Si O O O O Si O O Si Si Si O O O Si O O Si O O O O O O Si Si O O O O O Si Si Si Si O Hf O O Hf O O O Hf Hf O O O Hf O Hf O Hf O O Hf O O O O Hf O O O O O Hf Hf O O Hf Hf O O Hf Hf O Hf O O Hf O O O O O O O O Hf O Hf O Hf O O O O O O Hf O O O Hf Hf Hf O Tc O O O Nb O O O O O O O Nb O O Tc O Tc O O O Tc O O O O Tc O O Tc O O O", "tags": "0011100001111100010101111001100101010111011010111111001101100000000000111122222221121211112122221211111121212222222221211112222111221212111121111111111111111111111111111111111111", "positions_angstrom": [[10.264, 2.8, 5.541], [2.263, 7.018, 7.085], [1.878, 5.543, 10.672], [10.345, 4.005, 15.526], [4.004, 7.168, 10.899], [3.798, 2.827, 8.33], [10.419, 5.594, 7.58], [8.931, 3.667, 6.049], [3.517, 6.931, 6.082], [5.168, 8.026, 11.628], [4.912, 1.366, 10.264], [3.677, 2.305, 9.837], [7.61, 4.764, 12.387], [9.905, 1.594, 9.999], [2.628, 7.058, 8.666], [5.298, 7.05, 7.906], [6.586, 6.3, 8.498], [3.968, 2.728, 14.382], [7.691, 7.498, 8.563], [8.772, 6.522, 10.747], [1.378, 5.684, 6.902], [6.144, 6.038, 19.747], [8.388, 1.944, 10.659], [8.337, 3.262, 9.776], [0.787, 0.02, 11.247], [4.754, 1.205, 6.389], [3.985, 2.627, 6.726], [7.404, 0.71, 10.328], [4.734, 7.726, 15.822], [5.816, 10.239, 8.359], [1.142, 0.468, 6.171], [5.582, 9.344, 10.812], [9.658, 3.0, 8.611], [0.641, 1.018, 14.171], [2.437, 2.69, 6.177], [7.934, 9.044, 19.065], [10.167, 6.987, 8.357], [7.346, 5.949, 11.298], [3.507, 3.511, 10.916], [9.702, 3.236, 16.792], [7.506, 3.908, 5.263], [1.548, 8.178, 10.668], [5.93, 0.155, 9.922], [3.308, 9.922, 7.481], [9.478, 3.814, 14.145], [5.055, 7.336, 6.319], [0.641, 9.376, 10.071], [9.058, 7.47, 9.443], [6.448, 5.626, 9.976], [8.452, 2.24, 12.246], [9.587, 8.894, 9.984], [2.126, 4.173, 11.493], [1.452, 8.335, 6.577], [1.031, 9.946, 8.577], [2.527, 6.968, 10.248], [2.319, 1.439, 9.874], [5.306, 8.948, 6.095], [6.341, 7.473, 20.61], [6.464, 7.128, 12.015], [5.923, 6.235, 5.453], [10.247, 4.506, 8.763], [1.723, 9.815, 7.156], [6.281, 4.722, 6.024], [6.855, 5.044, 7.514], [4.933, 3.802, 6.096], [8.547, 2.899, 7.432], [9.44, 5.187, 6.359], [0.447, 2.175, 8.026], [0.943, 2.064, 6.456], [4.836, 10.209, 7.053], [0.93, 1.532, 10.676], [8.177, 3.502, 13.245], [1.191, 8.788, 19.979], [0.648, 4.081, 21.338], [0.629, 6.438, 26.673], [0.624, 8.88, 26.735], [9.379, 2.492, 26.312], [2.375, 6.487, 24.715], [4.125, 6.437, 26.672], [2.376, 1.24, 24.731], [2.375, 7.733, 26.304], [5.84, 1.416, 19.09], [4.18, 2.677, 22.868], [9.376, 9.212, 24.922], [1.751, 0.507, 20.888], [5.878, 2.492, 26.312], [4.086, 7.81, 22.422], [7.752, 4.141, 21.342], [0.642, 3.355, 19.45], [2.455, 6.725, 22.667], [5.873, 6.491, 24.714], [3.751, 1.056, 18.951], [0.628, 5.074, 25.197], [2.376, 3.958, 24.915], [7.627, 8.88, 26.737], [0.627, 3.636, 26.731], [9.203, 2.755, 20.849], [9.376, 7.736, 26.305], [7.764, 5.356, 23.042], [6.248, 6.831, 18.165], [9.494, 5.294, 21.17], [5.495, 9.681, 18.197], [6.193, 0.183, 20.8], [2.445, 1.376, 22.63], [4.126, 10.326, 25.213], [7.51, 2.584, 22.722], [9.379, 6.488, 24.718], [4.111, 4.11, 21.479], [7.628, 10.328, 25.215], [5.878, 3.962, 24.918], [7.628, 1.194, 26.69], [2.377, 2.49, 26.313], [0.626, 10.326, 25.214], [9.38, 3.958, 24.913], [7.63, 5.074, 25.194], [0.63, 1.193, 26.689], [4.124, 8.878, 26.733], [9.404, 6.687, 22.642], [4.128, 1.192, 26.688], [4.245, 5.63, 13.885], [4.088, 5.344, 23.126], [2.094, 4.587, 13.041], [0.613, 5.42, 23.104], [5.878, 9.216, 24.925], [7.63, 3.637, 26.728], [5.877, 1.244, 24.731], [5.876, 7.734, 26.304], [0.613, 0.022, 23.023], [7.625, 9.252, 21.308], [7.61, 0.062, 22.997], [4.126, 5.074, 25.196], [2.375, 9.213, 24.922], [0.039, 8.465, 16.227], [9.377, 1.239, 24.732], [9.392, 0.056, 21.067], [7.625, 6.44, 26.668], [5.635, 2.704, 20.714], [9.303, 1.488, 22.563], [4.581, 5.419, 19.39], [0.809, 7.943, 22.585], [4.126, 3.635, 26.729], [9.599, 2.348, 18.576], [5.805, 1.353, 22.527], [5.789, 6.856, 22.662], [9.38, 8.153, 21.197], [6.746, 8.54, 17.929], [6.073, 1.11, 16.426], [7.02, 2.933, 14.279], [1.523, 0.229, 14.438], [2.073, 1.696, 19.345], [3.637, 5.05, 16.157], [10.24, 5.638, 15.774], [7.338, 4.966, 19.526], [2.731, 3.306, 18.19], [4.508, 8.448, 13.081], [1.705, 6.722, 17.589], [7.339, 8.736, 16.378], [4.115, 4.354, 17.834], [2.363, 5.322, 21.194], [8.529, 0.704, 15.271], [3.124, 4.119, 14.553], [2.567, 2.8, 20.987], [0.414, 9.357, 21.31], [2.27, 7.482, 14.57], [6.255, 0.167, 13.852], [5.854, 5.247, 21.394], [3.929, 7.309, 14.406], [7.764, 1.604, 18.702], [4.099, 0.186, 23.031], [0.576, 1.017, 18.406], [9.533, 6.919, 18.237], [6.955, 1.2, 14.976], [7.519, 7.928, 22.848], [0.59, 2.604, 22.712], [0.148, 6.967, 16.974], [1.426, 3.665, 15.354], [0.986, 2.985, 11.405], [5.429, 3.124, 17.872]]}, "structure_after_r2SCAN": {"cell_angstrom": [10.5, 10.5, 32.0], "elements": "O Si O Si O O Si Si O Si O Si O O O O Si O O O O Si Si O O O Si O O O O O Si O O O O Si O O O O Si O O Si Si Si O O O Si O O Si O O O O O O Si Si O O O O O Si Si Si Si O Hf O O Hf O O O Hf Hf O O O Hf O Hf O Hf O O Hf O O O O Hf O O O O O Hf Hf O O Hf Hf O O Hf Hf O Hf O O Hf O O O O O O O O Hf O Hf O Hf O O O O O O Hf O O O Hf Hf Hf O Tc O O O Nb O O O O O O O Nb O O Tc O Tc O O O Tc O O O O Tc O O Tc O O O", "tags": "0011100001111100010101111001100101010111011010111111001101100000000000111122222221121211112122221211111121212222222221211112222111221212111121111111111111111111111111111111111111", "positions_angstrom": [[10.264, 2.8, 5.541], [2.263, 7.018, 7.085], [1.895, 5.599, 10.707], [10.385, 4.337, 15.504], [4.005, 7.249, 10.88], [3.798, 2.827, 8.33], [10.419, 5.594, 7.58], [8.931, 3.667, 6.049], [3.517, 6.931, 6.082], [5.146, 8.086, 11.668], [4.921, 1.405, 10.257], [3.673, 2.316, 9.84], [7.659, 4.891, 12.356], [9.856, 1.625, 9.953], [2.628, 7.058, 8.666], [5.298, 7.05, 7.906], [6.586, 6.3, 8.498], [4.003, 2.925, 14.537], [7.691, 7.498, 8.563], [8.789, 6.589, 10.736], [1.378, 5.684, 6.902], [6.069, 6.67, 19.66], [8.363, 2.017, 10.675], [8.312, 3.31, 9.761], [0.738, 0.068, 11.212], [4.754, 1.205, 6.389], [3.985, 2.627, 6.726], [7.39, 0.765, 10.362], [5.212, 7.763, 15.693], [5.816, 10.239, 8.359], [1.142, 0.468, 6.171], [5.556, 9.413, 10.853], [9.658, 3.0, 8.611], [0.796, 1.376, 13.957], [2.437, 2.69, 6.177], [8.052, 9.657, 19.056], [10.167, 6.987, 8.357], [7.355, 6.047, 11.278], [3.484, 3.527, 10.908], [9.647, 3.703, 16.782], [7.506, 3.908, 5.263], [1.526, 8.205, 10.662], [5.929, 0.186, 9.93], [3.308, 9.922, 7.481], [9.545, 4.056, 14.117], [5.055, 7.336, 6.319], [0.621, 9.4, 10.067], [9.063, 7.505, 9.422], [6.451, 5.658, 9.981], [8.494, 2.37, 12.256], [9.569, 8.94, 9.94], [2.091, 4.186, 11.452], [1.452, 8.335, 6.577], [1.031, 9.946, 8.577], [2.534, 7.015, 10.253], [2.335, 1.419, 9.877], [5.306, 8.948, 6.095], [6.268, 8.084, 20.553], [6.475, 7.214, 11.99], [5.923, 6.235, 5.453], [10.247, 4.506, 8.763], [1.723, 9.815, 7.156], [6.281, 4.722, 6.024], [6.855, 5.044, 7.514], [4.933, 3.802, 6.096], [8.547, 2.899, 7.432], [9.44, 5.187, 6.359], [0.447, 2.175, 8.026], [0.943, 2.064, 6.456], [4.836, 10.209, 7.053], [0.905, 1.557, 10.599], [8.262, 3.677, 13.219], [0.888, 9.434, 19.709], [0.523, 4.655, 21.295], [0.464, 7.008, 26.639], [0.459, 9.449, 26.701], [9.213, 3.062, 26.278], [2.21, 7.057, 24.68], [3.959, 7.006, 26.637], [2.211, 1.809, 24.696], [2.21, 8.303, 26.269], [5.689, 2.011, 19.039], [4.038, 3.23, 22.867], [9.21, 9.782, 24.887], [1.728, 0.986, 20.828], [5.712, 3.061, 26.278], [3.955, 8.352, 22.378], [7.565, 4.68, 21.284], [0.484, 3.867, 19.438], [2.326, 7.281, 22.626], [5.707, 7.061, 24.68], [3.618, 1.647, 18.813], [0.463, 5.644, 25.162], [2.21, 4.527, 24.881], [7.461, 9.45, 26.702], [0.461, 4.206, 26.697], [8.974, 3.274, 20.768], [9.21, 8.305, 26.271], [7.545, 5.927, 22.981], [6.425, 7.505, 18.11], [9.331, 5.813, 21.168], [5.569, 10.297, 18.183], [6.063, 0.771, 20.758], [2.262, 1.874, 22.59], [3.961, 10.896, 25.178], [7.346, 3.153, 22.703], [9.213, 7.057, 24.684], [3.968, 4.621, 21.48], [7.462, 10.897, 25.181], [5.712, 4.532, 24.883], [7.462, 1.764, 26.655], [2.211, 3.059, 26.279], [0.461, 10.896, 25.179], [9.214, 4.527, 24.879], [7.464, 5.644, 25.16], [0.464, 1.762, 26.655], [3.959, 9.448, 26.699], [9.253, 7.225, 22.606], [3.962, 1.762, 26.654], [4.171, 5.692, 13.636], [3.964, 5.889, 23.093], [1.956, 4.432, 13.03], [0.47, 5.982, 23.069], [5.712, 9.786, 24.891], [7.464, 4.206, 26.693], [5.711, 1.813, 24.696], [5.71, 8.304, 26.269], [0.432, 0.633, 22.987], [7.481, 9.834, 21.303], [7.434, 0.624, 22.985], [3.96, 5.643, 25.162], [2.21, 9.782, 24.888], [0.343, 8.699, 16.569], [9.212, 1.808, 24.698], [9.204, 0.617, 21.052], [7.459, 7.009, 26.633], [5.507, 3.284, 20.701], [9.159, 2.039, 22.522], [4.53, 6.252, 19.131], [0.715, 8.482, 22.46], [3.96, 4.205, 26.695], [9.458, 2.842, 18.576], [5.662, 1.912, 22.499], [5.66, 7.398, 22.612], [9.21, 8.668, 21.167], [6.865, 9.206, 17.91], [5.878, 1.689, 16.432], [7.045, 3.226, 14.251], [1.624, 0.592, 14.385], [1.954, 2.235, 19.33], [3.688, 5.522, 15.9], [10.378, 6.005, 15.705], [7.218, 5.54, 19.468], [2.656, 3.994, 18.372], [4.499, 8.44, 13.131], [1.966, 6.7, 17.635], [7.476, 9.396, 16.367], [3.955, 5.038, 17.773], [2.246, 5.86, 21.152], [8.491, 1.239, 15.609], [3.122, 4.304, 14.491], [2.411, 3.325, 21.0], [0.228, 9.859, 21.148], [2.488, 7.714, 14.881], [6.401, 0.432, 14.019], [5.646, 5.855, 21.252], [4.078, 7.299, 14.544], [7.595, 2.131, 18.604], [3.94, 0.74, 23.003], [0.453, 1.539, 18.407], [9.814, 6.929, 18.343], [6.932, 1.594, 15.105], [7.365, 8.496, 22.839], [0.408, 3.18, 22.64], [0.404, 7.109, 17.079], [1.465, 3.97, 15.449], [0.931, 3.046, 11.236], [5.256, 3.801, 17.906]]}, "run_times": ["melt and quench of 2 cells with the learned potential PET-MAD, 64 runs (178 atoms): 2,289 to 5,426 s each on 4 vCPUs (AMD EPYC, Intel Xeon).", "r²SCAN relaxation, 127 runs (178 atoms): 216 to 880 s each on 16 vCPUs (AMD EPYC, Intel Xeon).", "HSE06 single point, 4 runs (178 atoms): 954 to 1,669 s each on 16 vCPUs (AMD EPYC, Intel Xeon)."]}